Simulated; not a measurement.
{"formula": "La2O3", "space_group": "P-3m1", "property": "the elastic constants, and the bulk, shear and Young's moduli", "method": {"name": "small strains, starting from the crystal as relaxed in r²SCAN+D4", "program": "our DFT code", "run_in": "r²SCAN+D4", "as_run": ["Our DFT code strained the relaxed crystal, in r²SCAN+D4."], "by_quantity": ["bulk modulus: r²SCAN+D4, Hill's mean"], "in_general": "The cell is strained slightly along each independent direction, its atoms are relaxed, and the elastic constants are read from the stresses, in the ground state's own method and magnetic order. The moduli are Hill's means for a dense polycrystal at 0 K. They say how a perfect crystal gives at first, and nothing of when it yields or breaks. Our DFT code, VASP or ABINIT gives the forces and stresses, and our own scripts fit the constants to them. Outside our DFT code they also relax the atoms, and they correct VASP's stress for its cutoff."}, "notes": ["Our DFT code strained the relaxed crystal, in r²SCAN+D4."], "caution": "Some of these results are doubtful; see the notes after them.", "values": {"bulk_modulus_in_GPa": 124, "shear_modulus_in_GPa": 44, "Young's_modulus_in_GPa": 118}, "structure": {"cell": {"a": 3.929, "c": 6.097}, "sites": [["La", "2d", "1/3", "2/3", 0.2457], ["O", "1a", 0, 0, 0], ["O", "2d", "1/3", "2/3", 0.6465]], "relaxed_in": "r²SCAN+D4", "starting_structure": "a calculated one from the Materials Project"}, "notes_on_the_results": {"notes": ["Elastic constants in GPa (atoms relaxed under strains of about 1%, x along a and y in the plane of a and b): C₁₁ = 216, C₁₂ = 130, C₁₃ = 86.8, C₃₃ = 135, C₄₄ = 65.9, C₁₄ = 30.9.", "A polycrystal, by Hill's mean: bulk modulus 124 GPa, shear modulus 44.1 GPa, Young's modulus 118 GPa, Poisson's ratio 0.34. The crystal is so anisotropic that the mean is only a rough guide, since Reuss's and Voigt's bounds put the shear modulus between 35.7 and 52.6 GPa.", "A scan of these strained cells with the program dftd4 found no sharp step in D4."]}, "run_times": {"this_calculation": ["Our DFT code, r²SCAN+D4 relaxation in a fixed cell for the elastic constants, 5 runs (5 atoms, 288 k-points): from 9 s (1 step) to 19 s (4 steps) on 4 vCPUs (Intel Xeon), summing to 82 s.", "dftd4, D4 dispersion coefficients under strain (5 atoms): 2 s on 4 vCPUs (AMD EPYC).", "Together these used 5.6 vCPU-minutes."]}}